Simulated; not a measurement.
{"formula": "K3FeCl5", "space_group": "I422", "property": "refractive index and optical absorption", "method": {"name": "r²SCAN+U+rVV10 by independent particles, moved to HSE06's gap, without excitons, local fields, phonons or spin–orbit coupling", "program": "dft", "known_error": "We have no test on magnets, and in our tests on 54 other crystals with direct gaps over 1.2 eV, it missed the refractive index measured below the gap by 3% on average."}, "notes": ["In a magnet one shift for all transitions is crude, and those within an ion's own shell, which colour many such crystals, are missing.", "The onsets share the error of HSE06's gap. In our tests on 44 magnetic insulators of 3d metals, HSE06 missed the measured gap, mostly an edge of absorption, by 0.7 eV on average, and was usually too wide.", "The remaining notes are on the crystal's structure and ground state.", "In our tests on five chlorides and bromides, the gap in r²SCAN with a U was up to 1.5 eV too narrow.", "r²SCAN+U+rVV10 can choose the wrong magnetic order, or give one to a crystal that really has none.", "With a U, an order of the d orbitals can distort a crystal far more than it really does."], "caution": "The crystal's structure or ground state is in some doubt; see the notes after the results.", "values": {"refractive_index_at_long_wavelengths": 1.65, "electronic_permittivity": 2.72, "refractive_index_at_589_nm": 1.67, "refractive_index_at_589_nm_by_polarisation": {"across c": 1.67, "along c": 1.68}, "birefringence_at_long_wavelengths": 0.014, "birefringence_at_589_nm": 0.016, "abbe_number": 40, "onset_of_direct_absorption_at_1_per_μm_eV": 3.93, "onset_above_band_gap_eV": 0.25, "onset_of_direct_absorption_at_10_per_μm_eV": 5.85, "direct_absorption_at_589_nm_per_μm": 0, "efficiency_of_an_ideal_solar_cell_0.5_μm_thick_by_direct_absorption_percent": 0.1}, "structure": {"cell": {"a": 8.268, "c": 14.194}, "sites": [["K", "2a", 0, 0, 0], ["K", "2b", 0, 0, 0.5], ["K", "8j", 0.1583, 0.6583, 0.25], ["Fe", "4c", 0, 0.5, 0], ["Cl", "4e", 0, 0, 0.266], ["Cl", "16k", 0.1429, 0.337, 0.1016]], "relaxed_in": "r²SCAN+U+rVV10 (U = 2.5 eV on Fe)", "starting_structure": "a calculated one from the Alexandria database"}, "ground_state": {"method": "r²SCAN+U+rVV10", "program": "dft", "energy_above_hull_meV_per_atom": 31, "magnetic_order": "antiferromagnetic", "kind_of_order_is_decided_in_this_method": false}, "notes_on_the_results": {"notes": ["Every transition is moved up by 0.71 eV, which makes the least direct gap 3.68 eV, as in HSE06. That is also its band gap, to within 0.02 eV.", "The transition across r²SCAN+U+rVV10's least direct gap, at Γ, is forbidden or nearly so: its Kane energy 2|p|²/m is under 0.01 eV. The first transition at that point whose mean Kane energy is 1 eV or more lies 2.22 eV higher.", "Some polarisation reaches 1 per μm at 3.92 eV, and each has done so by 4.17 eV. But they don't all reach it at once until 4.49 eV. By axis, it is first reached at 3.92 eV across c and 4.17 eV along c.", "Up to 11 eV, the mean ε₂, smoothed by 0.1 eV, has peaks of 0.88 at 6.2 eV, 2.1 at 8.2 eV and 4.0 at 9.4 eV.", "The remaining notes are on the crystal's structure and ground state.", "The crystal's relaxation began in space group I4/mcm with 18 atoms in the primitive cell, and didn't keep that symmetry.", "The magnetic order is undecided, since the lowest states are too close to rank with confidence."]}, "run_times": {"this_property": ["HSE06 single point with band energies (18 atoms, 16 k-points, bands at 2 k-points, spin-polarised): 56 s on 16 vCPUs (AMD EPYC).", "r²SCAN+U+rVV10 single point with independent-particle optics (18 atoms, 75 k-points, 175 bands, k·p interpolation between the k-points, spin-polarised): 49 s on 16 vCPUs (AMD EPYC).", "r²SCAN+U+rVV10 single point with independent-particle optics (18 atoms, 75 k-points, 1 k-point for the optics, 48 empty bands, spin-polarised): 72 s on 16 vCPUs (Intel Xeon).", "Together these used 47 vCPU-minutes."]}}